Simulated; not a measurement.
{"subject": "A step of wet etching: the Si–O bond of Si(CH₃)(OH)₂–OSiH₃, attacked in water by HF, with 6 further water molecules", "context": "The cluster is a free molecule that stands for one site of a low-k organosilicate, with no lattice to hold it. The etchant is met in dilute HF. Clusters and etchants are crossed systematically, so this needn't be a workable etch, and one step's rate isn't a film's etch rate.", "cluster_smiles": "C[Si:1](O)(O)[O:2][SiH3]", "etchant_smiles": "[FH:3]", "numbered_atoms": "1 is the centre, 2 leaves it, and 3 or an atom like it attacks. Protons on N, O, S and halogens are free to move, so the names are of the starting forms.", "total_charge": 0, "method": {"search": "A learned potential (OrbMol-v2), with a correction for the solvent that we fitted to DFT, searched at random for the complexes, intermediates and saddles, with protons passing directly or by way of the other molecules. It kept only paths on which the named etchant breaks the named bond, though a water may bind the centre too, and which leave the cluster's other bonds whole. So an attack by another of the molecules, on another bond or on a capping group may be faster. Most of that search ran on a quicker network that we taught to copy the potential, which then refined the lowest. All structures are closed shells, so no path by way of radicals, or of the solid's own electrons and holes, was searched.", "structures_and_vibrations": "B3LYP-D4 in PySCF, in a C-PCM continuum of water with SMD's radii (but at least 2 Å for metals), then converged the lowest candidates, followed each saddle downhill to both its ends by relaxations in short steps, and gave the vibrations, by differences of its forces. Its basis is def2-SVP on H to F, and def2-TZVP on heavier atoms without the main groups' f functions, with diffuse functions on N, chalcogens and halogens. Every structure, vibration and energy here is from DFT or beyond. ", "energies": "Final energies are single points by PySCF, in the def2-TZVPD basis with density fitting, in SMD's continuum of water at 25 °C, with SMD18's radii for Br and I and at least 2 Å for each metal. Elements past Kr have def2's scalar-relativistic core potentials, and there is no other relativity, no spin–orbit coupling and no counterpoise correction. The second continuum is C-PCM, with 1.2 times the van der Waals radii (1.32 Å for H, and at least 2.4 Å for metals) and no surface tensions. The values in a vacuum are on the same structures. There most ions with two or more negative charges don't bind their last electrons, which only the basis holds in. CCSD(T) is a composite estimate of its basis limit in a vacuum, with ωB97M-V's solvation energy added: Hartree–Fock in quadruple zeta, MP2's correlation extrapolated from triple and quadruple zeta (both by PySCF), and Psi4's DLPNO-CCSD(T) less its local MP2 in triple zeta, with its normal cut-offs, but for a tight one on pairs and looser ones on triples. The bases are jun-cc-pV(n+d)Z for H, B to F and Al to Cl, cc-pwCVnZ for the d block, and aug-cc-pwCVnZ less its highest diffuse shell for the heavier p block, with core potentials from Cu on. The d block's outer cores and the heavier p block's d shells are correlated, and other cores are frozen. On 14 small reactions of ours, the local approximation was 0.014 eV (0.6% of their mean size) from canonical CCSD(T) on average, and at most 0.04 eV (3%), and bound every complex a little too weakly.", "charges_and_bond_orders": "Charges, Wiberg's bond orders (both in intrinsic atomic orbitals) and frontier levels are ωB97M-V's in SMD. Atoms are numbered by their lines in that point's own structure, and angles are in degrees.", "free_energies": "A free energy adds to each method's energy the zero-point and thermal terms of a rigid rotor and harmonic oscillator, with Grimme's free-rotor entropy for soft modes, at 1 mol/L. Each state is the lowest arrangement that was found for it, with no symmetry number or entropy of conformers, so values are for one bond. Changes of conformer and of hydrogen bonds, the moves of protons away from an intermediate's centre or within the reactants' and products' complexes, and a metal's uptake of water are all taken to be fast.", "barriers_and_rates": "The barrier is the largest rise in free energy along the path, from the separate reactants, their complex, or any intermediate that is reached before that rise's top. B3LYP-D4, with estimated thermal terms, judges which minima off the path are so reached. But where such a minimum seemed deep enough to raise the barrier, and its way in lay within about 30 kJ/mol of that top, ωB97M-V at 25 °C settles it for all methods. Every method's barrier is along the path that is lowest by ωB97M-V, which needn't be its own lowest. Rates are Eyring's, with no tunnelling or recrossing. The continuum is that of pure water at 25 °C at every temperature, which is a rough stand-in for a hot or concentrated bath, and its own entropy is counted in the energy. Bringing molecules together costs a gas's entropy here, so a barrier from the separate reactants probably grows too fast with temperature, by roughly 15 kJ/mol in 100 K, and these rates give no reliable activation energy."}, "known_errors": "These calculations missed their check against measurements, in every method. On 31 measured rates of molecules in water, ωB97M-V's barriers are 13 kJ/mol (17%) off on average, which is over a hundredfold in rate. It orders 49 of 53 clearly different pairs of molecules' rates rightly, but its differences are about as far off as the measured ones are large. Against 19 etch rates of Si, Ge and their compounds, each taken as one site's barrier, it's 27 kJ/mol (30%) off, and orders only 16 of 21 clear pairs rightly, so it doesn't predict selectivities. Its 22 activation energies are 30 kJ/mol (51%) too low on average. No molecule tested an oxidation, fluoride's attack on Si, or any bond of Si or Ge but Si–O, and nothing tested HfO₂, ZrO₂, a low-k film or any III–V compound but AlN. For Si–O bonds, ωB97M-V's barriers are 13 kJ/mol (19%) too high on average for four methylsiloxanes with H₃O⁺ and OH⁻, but 30 (30%) too low against six etch rates of silica. In our own tests, three new searches in place of the one, with an earlier and less thorough way of following them up, moved 102 barriers by 4 kJ/mol (6%) on average, 13 of them by over 10, and by at most 26. Converging and vibrating the structures again in a triple-zeta basis on every atom moved 21 smaller cases' barriers by 1.2 kJ/mol (1.4%) on average, and by at most 4. The forces leave out the grid's response. Adding it, on a finer grid, moved 34 structures' free energies by 0.3 kJ/mol on average (0.4% of a typical barrier), and by at most 3.", "separate_reactants": {"about": "The zero of every level is the cluster alone at 1 mol/L, and the etchant together with its waters at 1 mol/L, each in the continuum.", "cluster": {"centre": "Si2", "centre's_charge": 1.86, "centre's_neighbours": [{"atoms": "Si2–O5", "group": "O(Si), which leaves", "length_ang": 1.635, "bond_order": 0.72, "charge": -1.02, "hydrogen_bonds_accepted": 0}, {"atoms": "Si2–C1", "group": "CH₃", "length_ang": 1.839, "bond_order": 0.8, "charge": -0.94, "angle_from_the_leaving_atom": 112}, {"atoms": "Si2–O3", "group": "OH", "length_ang": 1.648, "bond_order": 0.75, "charge": -0.91, "hydrogen_bonds_accepted": 0, "angle_from_the_leaving_atom": 110}, {"atoms": "Si2–O4", "group": "OH", "length_ang": 1.653, "bond_order": 0.74, "charge": -0.92, "hydrogen_bonds_accepted": 0, "angle_from_the_leaving_atom": 104}], "highest_filled_eV": -10.98, "lowest_empty_eV": 0.73}, "etchant_with_its_waters": {"molecules": "HF + 6 H₂O", "highest_filled_eV": -11.589}}, "mechanism": "associative: the centre takes a new group, and the bond breaks afterwards", "lowest_path_found": [{"point": "the reactants' complex", "molecules": "Si₂CH₈O₃ + F⁻ + H₃O⁺ + 5 H₂O", "free_energy_at_25_C_kJ_per_mol": {"ωB97M-V": 20.9, "PBE0-D3(BJ)": 13.9, "r²SCAN-D4": 8.9, "LC-ωPBE-D3(BJ)": 22.8, "ωB97M-V in C-PCM": 24.2}, "energy_without_thermal_terms_by_ωB97M-V_kJ_per_mol": -51.4, "centre": "Si2", "centre's_charge": 1.82, "centre's_neighbours": [{"atoms": "Si2–O5", "group": "O(Si), which leaves", "length_ang": 1.642, "bond_order": 0.72, "charge": -1.01, "hydrogen_bonds_accepted": 0}, {"atoms": "Si2–C1", "group": "CH₃", "length_ang": 1.836, "bond_order": 0.83, "charge": -0.93, "angle_from_the_leaving_atom": 111}, {"atoms": "Si2–O3", "group": "OH", "length_ang": 1.651, "bond_order": 0.74, "charge": -0.9, "hydrogen_bonds_accepted": 1, "angle_from_the_leaving_atom": 108}, {"atoms": "Si2–O4", "group": "OH", "length_ang": 1.648, "bond_order": 0.75, "charge": -0.91, "hydrogen_bonds_accepted": 1, "angle_from_the_leaving_atom": 108}]}, {"point": "saddle 1", "what": "Between the two ends of its descents, Si2–F7 forms.", "unstable_mode_per_cm": "139i", "that_mode_mostly_changes": ["Si2–F7"], "free_energy_at_25_C_kJ_per_mol": {"ωB97M-V": 62.3, "PBE0-D3(BJ)": 62.3, "r²SCAN-D4": 54.6, "LC-ωPBE-D3(BJ)": 65.2, "ωB97M-V in C-PCM": 68.0}, "energy_without_thermal_terms_by_ωB97M-V_kJ_per_mol": -11.2, "centre": "Si2", "centre's_charge": 1.81, "centre's_neighbours": [{"atoms": "Si2–O5", "group": "O(Si), which leaves", "length_ang": 1.676, "bond_order": 0.65, "charge": -1.03, "hydrogen_bonds_accepted": 0}, {"atoms": "Si2–C1", "group": "CH₃", "length_ang": 1.856, "bond_order": 0.8, "charge": -0.92, "angle_from_the_leaving_atom": 105}, {"atoms": "Si2–O3", "group": "OH", "length_ang": 1.67, "bond_order": 0.7, "charge": -0.87, "hydrogen_bonds_accepted": 1, "angle_from_the_leaving_atom": 96}, {"atoms": "Si2–O4", "group": "OH", "length_ang": 1.674, "bond_order": 0.7, "charge": -0.88, "hydrogen_bonds_accepted": 1, "angle_from_the_leaving_atom": 98}, {"atoms": "Si2–F7", "group": "F", "length_ang": 2.264, "bond_order": 0.19, "charge": -0.71, "hydrogen_bonds_accepted": 1, "angle_from_the_leaving_atom": 171}]}, {"point": "intermediate 1", "what": "an adduct", "molecules": "Si₂CH₈O₃F⁻ + H₃O⁺ + 5 H₂O", "free_energy_at_25_C_kJ_per_mol": {"ωB97M-V": 49.6, "PBE0-D3(BJ)": 51.3, "r²SCAN-D4": 42.1, "LC-ωPBE-D3(BJ)": 53.6, "ωB97M-V in C-PCM": 57.2}, "energy_without_thermal_terms_by_ωB97M-V_kJ_per_mol": -27.5, "centre": "Si2", "centre's_charge": 1.8, "centre's_neighbours": [{"atoms": "Si2–O5", "group": "O(Si), which leaves", "length_ang": 1.733, "bond_order": 0.57, "charge": -1.04, "hydrogen_bonds_accepted": 0}, {"atoms": "Si2–C1", "group": "CH₃", "length_ang": 1.872, "bond_order": 0.77, "charge": -0.92, "angle_from_the_leaving_atom": 99}, {"atoms": "Si2–O3", "group": "OH", "length_ang": 1.696, "bond_order": 0.68, "charge": -0.86, "hydrogen_bonds_accepted": 1, "angle_from_the_leaving_atom": 90}, {"atoms": "Si2–O4", "group": "OH", "length_ang": 1.701, "bond_order": 0.67, "charge": -0.87, "hydrogen_bonds_accepted": 1, "angle_from_the_leaving_atom": 91}, {"atoms": "Si2–F7", "group": "F", "length_ang": 1.864, "bond_order": 0.38, "charge": -0.65, "hydrogen_bonds_accepted": 1, "angle_from_the_leaving_atom": 172}]}, {"point": "saddle 2", "what": "Between the two ends of its descents, Si2–O5 breaks and H32 moves from O12 to O5.", "unstable_mode_per_cm": "616i", "that_mode_mostly_changes": ["O5–H32", "O12–H32"], "free_energy_at_25_C_kJ_per_mol": {"ωB97M-V": 55.7, "PBE0-D3(BJ)": 58.3, "r²SCAN-D4": 48.3, "LC-ωPBE-D3(BJ)": 62.9, "ωB97M-V in C-PCM": 60.6}, "energy_without_thermal_terms_by_ωB97M-V_kJ_per_mol": -19.5, "centre": "Si2", "centre's_charge": 1.82, "centre's_neighbours": [{"atoms": "Si2–O5", "group": "O(Si), which leaves", "length_ang": 2.0, "bond_order": 0.35, "charge": -0.94, "hydrogen_bonds_accepted": 1}, {"atoms": "Si2–C1", "group": "CH₃", "length_ang": 1.865, "bond_order": 0.79, "charge": -0.93, "angle_from_the_leaving_atom": 90}, {"atoms": "Si2–O3", "group": "OH", "length_ang": 1.676, "bond_order": 0.7, "charge": -0.87, "hydrogen_bonds_accepted": 1, "angle_from_the_leaving_atom": 88}, {"atoms": "Si2–O4", "group": "OH", "length_ang": 1.684, "bond_order": 0.69, "charge": -0.88, "hydrogen_bonds_accepted": 1, "angle_from_the_leaving_atom": 86}, {"atoms": "Si2–F7", "group": "F", "length_ang": 1.699, "bond_order": 0.5, "charge": -0.65, "hydrogen_bonds_accepted": 0, "angle_from_the_leaving_atom": 173}], "other_changing_bonds": [{"atoms": "O5–H32", "length_ang": 1.222, "bond_order": 0.4}, {"atoms": "O12–H32", "length_ang": 1.197, "bond_order": 0.43}]}, {"point": "the products' complex", "molecules": "SiCH₅O₂F + SiH₄O + 6 H₂O", "free_energy_at_25_C_kJ_per_mol": {"ωB97M-V": 11.8, "PBE0-D3(BJ)": 10.4, "r²SCAN-D4": 8.1, "LC-ωPBE-D3(BJ)": 20.1, "ωB97M-V in C-PCM": 12.7}, "energy_without_thermal_terms_by_ωB97M-V_kJ_per_mol": -62.1, "centre": "Si2", "centre's_charge": 1.89, "centre's_neighbours": [{"atoms": "Si2–O5", "group": "OH(Si), which leaves", "length_ang": 3.752, "bond_order": 0, "charge": -0.9, "hydrogen_bonds_accepted": 1}, {"atoms": "Si2–C1", "group": "CH₃", "length_ang": 1.835, "bond_order": 0.82, "charge": -0.95}, {"atoms": "Si2–O3", "group": "OH", "length_ang": 1.635, "bond_order": 0.77, "charge": -0.91, "hydrogen_bonds_accepted": 1}, {"atoms": "Si2–O4", "group": "OH", "length_ang": 1.636, "bond_order": 0.77, "charge": -0.9, "hydrogen_bonds_accepted": 1}, {"atoms": "Si2–F7", "group": "F", "length_ang": 1.623, "bond_order": 0.62, "charge": -0.59, "hydrogen_bonds_accepted": 0}]}], "barrier": {"at_25_C_kJ_per_mol": {"ωB97M-V": 62.3, "PBE0-D3(BJ)": 62.3, "r²SCAN-D4": 54.6, "LC-ωPBE-D3(BJ)": 65.2, "ωB97M-V in C-PCM": 68.0}, "range_over_the_methods_kJ_per_mol": 13.4, "that_range_as_percent_of_ωB97M-V's_barrier": 22, "by_ωB97M-V_it_runs": "from the separate reactants to saddle 1", "its_parts_by_ωB97M-V_kJ_per_mol": {"energy_in_a_vacuum": -27.5, "the_continuum": 16.3, "zero_point_energy": 15.2, "thermal_enthalpy": -3.6, "minus_T_times_entropy": 61.9}, "the_same_rise_by_the_structures'_B3LYP-D4_kJ_per_mol": 63.2}, "rates": [{"celsius": 25, "barrier_by_ωB97M-V_kJ_per_mol": 62.3, "log10_of_the_rate_per_second_with_1_mol_per_L_of_etchant": {"ωB97M-V": 1.9, "PBE0-D3(BJ)": 1.9, "r²SCAN-D4": 3.2, "LC-ωPBE-D3(BJ)": 1.4, "ωB97M-V in C-PCM": 0.9}, "log10_of_the_dilute_rate_constant_from_the_separate_reactants_by_ωB97M-V_L_per_mol_s": 1.9}, {"celsius": 80, "barrier_by_ωB97M-V_kJ_per_mol": 74.0, "log10_of_the_rate_per_second_with_1_mol_per_L_of_etchant": {"ωB97M-V": 1.9, "PBE0-D3(BJ)": 1.9, "r²SCAN-D4": 3.1, "LC-ωPBE-D3(BJ)": 1.5, "ωB97M-V in C-PCM": 1.1}}], "another_path": {"mechanism": "associative: the centre takes a new group, and the bond breaks afterwards", "points": ["the reactants' complex", "saddle 1", "intermediate 1", {"point": "saddle 3", "what": "Between the two ends of its descents, H22 moves from O9 to O5.", "unstable_mode_per_cm": "628i", "that_mode_mostly_changes": ["O5–H22", "O9–H22"], "free_energy_at_25_C_kJ_per_mol": {"ωB97M-V": 53.5, "PBE0-D3(BJ)": 57.5, "r²SCAN-D4": 48.4, "LC-ωPBE-D3(BJ)": 59.0, "ωB97M-V in C-PCM": 59.1}, "energy_without_thermal_terms_by_ωB97M-V_kJ_per_mol": -19.9, "centre": "Si2", "centre's_charge": 1.83, "centre's_neighbours": [{"atoms": "Si2–O5", "group": "O(Si), which leaves", "length_ang": 1.881, "bond_order": 0.41, "charge": -0.92, "hydrogen_bonds_accepted": 1}, {"atoms": "Si2–C1", "group": "CH₃", "length_ang": 1.866, "bond_order": 0.77, "charge": -0.93, "angle_from_the_leaving_atom": 91}, {"atoms": "Si2–O3", "group": "OH", "length_ang": 1.677, "bond_order": 0.71, "charge": -0.89, "hydrogen_bonds_accepted": 0, "angle_from_the_leaving_atom": 85}, {"atoms": "Si2–O4", "group": "OH", "length_ang": 1.701, "bond_order": 0.65, "charge": -0.85, "hydrogen_bonds_accepted": 2, "angle_from_the_leaving_atom": 87}, {"atoms": "Si2–F7", "group": "F", "length_ang": 1.734, "bond_order": 0.49, "charge": -0.66, "hydrogen_bonds_accepted": 0, "angle_from_the_leaving_atom": 173}], "other_changing_bonds": [{"atoms": "O5–H22", "length_ang": 1.213, "bond_order": 0.41}, {"atoms": "O9–H22", "length_ang": 1.209, "bond_order": 0.42}]}, {"point": "intermediate 2", "what": "an adduct", "molecules": "Si₂CH₉O₃F + 6 H₂O", "free_energy_at_25_C_kJ_per_mol": {"ωB97M-V": 45.8, "PBE0-D3(BJ)": 54.5, "r²SCAN-D4": 48.2, "LC-ωPBE-D3(BJ)": 53.7, "ωB97M-V in C-PCM": 49.3}, "energy_without_thermal_terms_by_ωB97M-V_kJ_per_mol": -25.2, "centre": "Si2", "centre's_charge": 1.84, "centre's_neighbours": [{"atoms": "Si2–O5", "group": "OH(Si), which leaves", "length_ang": 2.076, "bond_order": 0.28, "charge": -0.86, "hydrogen_bonds_accepted": 0}, {"atoms": "Si2–C1", "group": "CH₃", "length_ang": 1.857, "bond_order": 0.79, "charge": -0.93, "angle_from_the_leaving_atom": 87}, {"atoms": "Si2–O3", "group": "OH", "length_ang": 1.667, "bond_order": 0.72, "charge": -0.89, "hydrogen_bonds_accepted": 0, "angle_from_the_leaving_atom": 80}, {"atoms": "Si2–O4", "group": "OH", "length_ang": 1.67, "bond_order": 0.69, "charge": -0.86, "hydrogen_bonds_accepted": 2, "angle_from_the_leaving_atom": 84}, {"atoms": "Si2–F7", "group": "F", "length_ang": 1.693, "bond_order": 0.53, "charge": -0.64, "hydrogen_bonds_accepted": 0, "angle_from_the_leaving_atom": 174}]}, {"point": "saddle 4", "what": "Between the two ends of its descents, Si2–O5 breaks.", "unstable_mode_per_cm": "91i", "that_mode_mostly_changes": ["Si2–O5"], "free_energy_at_25_C_kJ_per_mol": {"ωB97M-V": 45.3, "PBE0-D3(BJ)": 54.9, "r²SCAN-D4": 48.5, "LC-ωPBE-D3(BJ)": 54.6, "ωB97M-V in C-PCM": 49.1}, "energy_without_thermal_terms_by_ωB97M-V_kJ_per_mol": -25.3, "note": "By ωB97M-V, with the thermal terms, it lies under a neighbouring minimum, and so is no barrier from that side.", "centre": "Si2", "centre's_charge": 1.85, "centre's_neighbours": [{"atoms": "Si2–O5", "group": "OH(Si), which leaves", "length_ang": 2.219, "bond_order": 0.21, "charge": -0.87, "hydrogen_bonds_accepted": 0}, {"atoms": "Si2–C1", "group": "CH₃", "length_ang": 1.852, "bond_order": 0.8, "charge": -0.93, "angle_from_the_leaving_atom": 84}, {"atoms": "Si2–O3", "group": "OH", "length_ang": 1.66, "bond_order": 0.73, "charge": -0.89, "hydrogen_bonds_accepted": 0, "angle_from_the_leaving_atom": 78}, {"atoms": "Si2–O4", "group": "OH", "length_ang": 1.661, "bond_order": 0.71, "charge": -0.87, "hydrogen_bonds_accepted": 2, "angle_from_the_leaving_atom": 83}, {"atoms": "Si2–F7", "group": "F", "length_ang": 1.677, "bond_order": 0.55, "charge": -0.63, "hydrogen_bonds_accepted": 0, "angle_from_the_leaving_atom": 174}]}, "the products' complex"], "barrier_at_25_C_kJ_per_mol": {"ωB97M-V": 62.3, "PBE0-D3(BJ)": 62.3, "r²SCAN-D4": 54.6, "LC-ωPBE-D3(BJ)": 65.2, "ωB97M-V in C-PCM": 68.0}}, "net_reaction": {"about": "That bond's reaction with the neutral reagent, between separate molecules in the continuum with no explicit water, each at 1 mol/L but for water, which is pure. Against eight measured equilibria, ωB97M-V's net reactions are 28 kJ/mol (109%) too favourable for the four in which HF replaces a borate's OH, and 6 (47%) off on average for the rest. Against the NBS tables (Wagman et al., J. Phys. Chem. Ref. Data 11, Suppl. 2, 1982), ωB97M-V in SMD hydrates a lone HF 14 kJ/mol (43%) too weakly, and a water 4 kJ/mol (16%) too strongly, which by itself makes the side with HF too high.", "smiles": "C[Si](O)(O)O[SiH3] + F >> C[Si](O)(O)F + O[SiH3]", "free_energy_at_25_C_kJ_per_mol": {"ωB97M-V": -34.7, "PBE0-D3(BJ)": -32.7, "r²SCAN-D4": -36.9, "LC-ωPBE-D3(BJ)": -32.0, "CCSD(T)": -32.4, "ωB97M-V in C-PCM": -31.3}, "energy_without_thermal_terms_by_ωB97M-V_kJ_per_mol": -27.6}, "starts_in_the_search": 9914, "series": ["Si–OSiH₃, with OH or CH₃ on the centre, in which what changes is the number of CH₃ groups on the centre", "Si(OH)₂R–OSiH₃, in which what changes is the group R on the centre", "Si(CH₃)(OH)₂–OSiH₃ with each etchant"], "structures_ang": {"the separate cluster": ["C -0.397 -0.706 -1.971", "Si 0.187 -0.639 -0.228", "O 1.637 -1.423 -0.179", "O -0.876 -1.294 0.856", "O 0.368 0.902 0.288", "Si 0.000 2.008 1.450", "H -0.552 -1.749 -2.290", "H -1.351 -0.166 -2.078", "H 0.341 -0.245 -2.646", "H 2.095 -1.509 0.671", "H -1.137 -2.221 0.750", "H 0.542 1.575 2.761", "H 0.614 3.298 1.059", "H -1.471 2.168 1.558"], "the reactants' complex": ["C -1.869 1.487 -2.416", "Si -0.432 0.513 -1.817", "O 0.416 1.418 -0.726", "O -0.961 -0.883 -1.118", "O 0.573 0.122 -3.056", "Si 2.022 -0.504 -3.518", "F 0.846 -0.147 3.119", "O -2.288 -0.989 1.318", "O -1.268 0.944 2.683", "O 2.095 0.056 0.843", "O -0.912 2.942 1.077", "O 0.994 -2.358 -0.042", "O -0.227 -2.478 2.456", "H -2.426 0.926 -3.182", "H -2.554 1.712 -1.584", "H -1.536 2.440 -2.857", "H 1.091 0.959 -0.152", "H -0.257 -1.504 -0.768", "H 3.093 -0.053 -2.595", "H 2.314 -0.031 -4.890", "H 1.960 -1.986 -3.506", "H -1.124 1.762 2.090", "H -1.930 -0.899 0.404", "H -1.709 -1.673 1.727", "H -0.322 0.514 2.899", "H -1.749 0.237 2.115", "H 3.012 0.349 0.956", "H 1.694 0.014 1.756", "H -0.390 2.486 0.367", "H -0.331 3.635 1.427", "H 0.580 -2.591 0.820", "H 1.573 -1.599 0.194", "H -0.199 -3.149 3.154", "H 0.223 -1.672 2.821"], "saddle 1": ["C 2.027 -0.737 -2.928", "Si 1.122 -0.282 -1.373", "O -0.298 -1.094 -1.039", "O 1.234 1.312 -0.872", "O 2.011 -0.969 -0.128", "Si 3.346 -0.684 0.767", "F -0.306 0.731 -2.808", "O -0.001 1.878 1.518", "O -3.355 -0.518 1.450", "O 0.155 -0.286 3.163", "O -2.355 1.866 -1.849", "O -1.062 -1.963 1.377", "O -2.393 1.756 0.696", "H 2.941 -1.305 -2.698", "H 2.310 0.164 -3.493", "H 1.391 -1.353 -3.583", "H -1.016 -0.822 -1.632", "H 0.531 1.681 0.710", "H 3.641 -1.898 1.568", "H 3.144 0.460 1.692", "H 4.516 -0.383 -0.100", "H -1.408 1.809 1.041", "H -2.377 1.772 -0.340", "H 0.133 1.105 2.125", "H 0.771 1.896 -1.495", "H -2.576 -1.131 1.490", "H 1.038 -0.590 3.421", "H -0.206 -0.991 2.572", "H -1.550 1.404 -2.254", "H -3.132 1.435 -2.237", "H -0.745 -1.711 0.470", "H -1.043 -2.931 1.416", "H -3.706 -0.482 2.353", "H -2.784 0.862 1.000"], "intermediate 1": ["C 2.147 -0.898 -2.796", "Si 1.001 -0.294 -1.445", "O -0.258 -1.293 -0.902", "O 1.064 1.344 -0.992", "O 1.940 -0.751 -0.061", "Si 3.240 -0.148 0.705", "F -0.191 0.253 -2.769", "O -0.229 1.953 1.329", "O -3.284 -0.776 1.526", "O 0.164 0.009 3.197", "O -2.521 1.258 -2.038", "O -0.848 -1.955 1.597", "O -2.571 1.489 0.528", "H 2.385 -0.078 -3.493", "H 1.654 -1.686 -3.388", "H 3.091 -1.303 -2.403", "H -1.043 -1.278 -1.467", "H 0.329 1.734 0.540", "H 3.846 -1.220 1.539", "H 2.897 0.985 1.605", "H 4.277 0.335 -0.250", "H -1.596 1.686 0.871", "H -2.539 1.398 -0.491", "H -0.014 1.268 2.013", "H 0.621 1.930 -1.623", "H -2.441 -1.291 1.629", "H 1.084 -0.160 3.450", "H -0.117 -0.785 2.679", "H -2.639 2.115 -2.476", "H -1.647 0.913 -2.355", "H -0.567 -1.764 0.658", "H -0.724 -2.906 1.733", "H -3.641 -0.676 2.422", "H -2.868 0.594 0.926"], "saddle 2": ["C -2.336 -0.521 -2.568", "Si -1.158 -0.818 -1.153", "O 0.464 -0.428 -1.313", "O -1.720 -1.312 0.355", "O -1.463 1.045 -0.492", "Si -2.522 2.240 -0.938", "F -0.806 -2.434 -1.540", "O 0.993 -0.112 2.873", "O 2.149 1.788 -0.344", "O 0.309 -2.503 1.848", "O 3.344 -0.029 1.278", "O 0.051 1.760 1.249", "O 2.239 -2.129 -0.156", "H -2.014 0.334 -3.183", "H -2.400 -1.403 -3.221", "H -3.352 -0.302 -2.202", "H 0.769 0.476 -1.123", "H -2.056 -0.591 0.907", "H -2.326 3.375 -0.003", "H -2.261 2.702 -2.323", "H -3.925 1.767 -0.845", "H 0.856 -0.058 3.831", "H 0.715 -1.030 2.596", "H 0.308 1.039 1.898", "H 2.724 1.183 0.197", "H 2.680 2.573 -0.541", "H 1.028 -2.547 1.180", "H -0.469 -2.185 1.334", "H 3.118 -0.835 0.760", "H 2.648 -0.004 1.969", "H 0.879 1.925 0.709", "H -0.722 1.367 0.425", "H 2.632 -2.766 -0.771", "H 1.624 -1.567 -0.691"], "the products' complex": ["C -1.380 -0.199 -2.937", "Si -0.665 -1.363 -1.711", "O 0.968 -1.375 -1.634", "O -1.343 -1.100 -0.246", "O -2.141 1.353 0.417", "Si -3.305 2.158 -0.446", "F -1.009 -2.887 -2.151", "O 1.069 0.183 2.922", "O 2.146 0.813 -0.670", "O -0.145 -2.066 1.864", "O 3.343 -0.611 1.460", "O 0.412 2.053 1.032", "O 2.120 -2.922 0.486", "H -1.065 0.832 -2.710", "H -1.037 -0.447 -3.953", "H -2.481 -0.237 -2.921", "H 1.421 -0.541 -1.319", "H -1.897 0.421 0.161", "H -4.391 1.226 -0.839", "H -3.833 3.222 0.438", "H -2.733 2.777 -1.668", "H 0.974 0.495 3.835", "H 0.227 -1.278 2.326", "H 0.510 3.001 1.208", "H 2.532 1.432 -1.308", "H 1.513 1.342 -0.120", "H 0.646 -2.493 1.455", "H -0.906 -1.486 0.585", "H 3.106 -0.079 0.671", "H 2.654 -0.355 2.111", "H 0.808 0.941 2.343", "H -0.541 1.913 0.805", "H 1.769 -2.543 -0.346", "H 2.655 -2.180 0.858"], "saddle 3": ["C -2.294 -2.033 1.515", "Si -2.472 -0.369 0.691", "O -3.575 -0.107 -0.546", "O -1.330 0.831 1.075", "O -1.297 -0.892 -0.682", "Si -1.585 -0.812 -2.321", "F -3.570 0.290 1.860", "O 1.087 -0.135 2.198", "O 0.955 -1.512 -0.046", "O 0.525 2.033 -0.535", "O 2.611 2.025 1.371", "O 2.197 0.217 -1.664", "O 4.523 0.878 -0.338", "H -2.828 -2.095 2.474", "H -1.230 -2.259 1.692", "H -2.680 -2.822 0.849", "H -4.418 0.269 -0.259", "H -1.656 1.453 1.744", "H -0.325 -1.273 -2.957", "H -1.861 0.570 -2.775", "H -2.677 -1.720 -2.734", "H -0.178 -1.221 -0.348", "H 1.713 0.605 1.998", "H 0.211 0.238 1.961", "H 1.105 -1.068 0.847", "H 1.515 -0.988 -0.685", "H 0.116 2.775 -1.005", "H -0.201 1.603 -0.017", "H 1.920 2.199 0.696", "H 3.361 1.653 0.851", "H 2.081 0.093 -2.619", "H 1.565 0.933 -1.396", "H 3.779 0.575 -0.909", "H 4.915 0.066 0.016"], "intermediate 2": ["C -1.364 -2.227 1.827", "Si -1.645 -0.630 0.921", "O -2.833 -0.510 -0.242", "O -0.390 0.470 0.880", "O -0.653 -1.502 -0.681", "Si -1.208 -1.604 -2.258", "F -2.527 0.193 2.109", "O 2.034 -0.444 1.892", "O 1.825 -2.088 -0.314", "O 1.271 3.779 0.236", "O -0.410 2.809 2.175", "O 2.676 -0.321 -2.232", "O 0.830 1.509 -1.309", "H -1.699 -2.164 2.872", "H -0.297 -2.499 1.817", "H -1.913 -3.043 1.332", "H -3.636 -0.048 0.038", "H -0.509 1.299 1.422", "H -0.098 -2.218 -3.028", "H -1.500 -0.266 -2.815", "H -2.397 -2.478 -2.335", "H 0.325 -1.764 -0.514", "H 2.704 0.246 1.771", "H 1.194 -0.043 1.572", "H 2.031 -1.587 0.511", "H 2.225 -1.538 -1.034", "H 0.981 4.575 -0.236", "H 1.153 3.040 -0.408", "H -1.257 3.280 2.160", "H 0.160 3.273 1.511", "H 2.413 -0.603 -3.121", "H 2.011 0.364 -1.973", "H 0.349 1.055 -0.569", "H 0.153 1.685 -1.981"], "saddle 4": ["C -1.403 -2.122 1.928", "Si -1.720 -0.515 1.065", "O -2.926 -0.409 -0.071", "O -0.431 0.519 0.893", "O -0.778 -1.517 -0.676", "Si -1.406 -1.563 -2.218", "F -2.513 0.336 2.272", "O 2.056 -0.417 1.722", "O 1.741 -2.145 -0.412", "O 1.580 3.609 0.183", "O -0.303 2.912 2.046", "O 2.463 -0.439 -2.451", "O 0.772 1.448 -1.367", "H -1.669 -2.056 2.993", "H -0.343 -2.407 1.849", "H -1.996 -2.928 1.468", "H -3.705 0.100 0.200", "H -0.469 1.380 1.402", "H -0.381 -2.208 -3.076", "H -1.675 -0.203 -2.736", "H -2.642 -2.375 -2.247", "H 0.192 -1.789 -0.554", "H 2.712 0.272 1.536", "H 1.193 -0.024 1.458", "H 1.981 -1.606 0.379", "H 2.096 -1.624 -1.173", "H 1.428 4.446 -0.282", "H 1.337 2.905 -0.465", "H 0.400 3.265 1.443", "H 0.101 2.891 2.926", "H 2.091 -0.733 -3.297", "H 1.846 0.263 -2.130", "H 0.288 1.027 -0.612", "H 0.083 1.710 -1.996"]}, "run_times": ["search by a learned potential (OrbMol-v2) plus a model of solvation (34 atoms): 869 s on 32 vCPUs (Intel Xeon).", "convergence of saddles, with the descents to their ends, by B3LYP-D4 in C-PCM water, in PySCF, 4 runs (34 atoms): 792 to 913 s each on 16 vCPUs (AMD EPYC, Intel Xeon).", "relaxation of the lowest candidates by B3LYP-D4 in C-PCM water, in PySCF, 5 runs (34 atoms): 43 to 684 s each on 16 vCPUs (AMD EPYC).", "vibrations by B3LYP-D4 in C-PCM water, in PySCF, 8 runs (34 atoms): 723 to 1,454 s each on 32 vCPUs (AMD EPYC, Intel Xeon).", "search by a learned potential (OrbMol-v2) plus a model of solvation, 2 runs (14 to 20 atoms): 100 to 680 s each on 16 vCPUs (Intel Xeon).", "relaxation of the lowest candidates by B3LYP-D4 in C-PCM water, in PySCF, 5 runs (2 to 20 atoms): 12 to 271 s each on 4 vCPUs (AMD EPYC, Intel Xeon).", "vibrations by B3LYP-D4 in C-PCM water, in PySCF, 4 runs (2 to 14 atoms): 7 to 393 s each on 4 vCPUs (AMD EPYC, Intel Xeon).", "vibrations by B3LYP-D4 in C-PCM water, in PySCF (20 atoms): 299 s on 16 vCPUs (Intel Xeon).", "search by a learned potential (OrbMol-v2) plus a model of solvation, 3 runs (2 to 10 atoms): 11 to 195 s each on 4 vCPUs (AMD EPYC).", "def2-TZVPD single points in PySCF, in four functionals in SMD water, and in ωB97M-V also in C-PCM and a vacuum, 8 runs (34 atoms): 752 to 1,056 s each on 8 vCPUs (AMD EPYC, Intel Xeon).", "def2-TZVPD single points in PySCF, in four functionals in SMD water, and in ωB97M-V also in C-PCM and a vacuum, 5 runs (2 to 20 atoms): 11 to 288 s each on 4 vCPUs (AMD EPYC)."]}